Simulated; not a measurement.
{"formula": "C4H4CoN2O6V2", "space_group": "C2/c", "property": "magnetic ground state among collinear orders", "method": {"name": "r²SCAN+rVV10", "program": "dft", "known_error": "On insulators without a U in our tests, it told rightly whether a magnet has a net moment or is an antiferromagnet in 124 of 135, missed measured ordered moments by 0.4 μB on average, and gave an order to 9 of 22 that really have none. Its competing phases and elements may have used one too. Put on one zero, their energies agreed within 0.13 meV per atom in nine of ten, but about one magnetic run in fifty ended in another state."}, "notes": ["The moments are spins alone, and a site's is that within a sphere whose radius is about 0.4 of its atom's shortest bond.", "A label such as O3 counts that element's sites, in the structure's order.", "Without a U, the gap in r²SCAN+rVV10 of a compound with moments on an open d shell can be several times too narrow."], "caution": "Some of these results are doubtful; see the notes after them.", "structure": {"cell": {"a": 12.778, "b": 9.746, "c": 6.988, "beta": 111.73}, "sites": [["Co", "4c", 0.25, 0.25, 0], ["V", "8f", 0.1062, 0.0239, 0.1927], ["C", "4e", 0, 0.415, 0.25], ["C", "4e", 0, 0.6876, 0.25], ["C", "8f", 0.0992, 0.4884, 0.3387], ["O", "8f", 0.0598, 0.0465, 0.4223], ["O", "8f", 0.1728, 0.1649, 0.1788], ["O", "8f", 0.1987, 0.0991, 0.8077], ["N", "8f", 0.0992, 0.3739, 0.839], ["H", "4e", 0, 0.304, 0.25], ["H", "4e", 0, 0.7985, 0.25], ["H", "8f", 0.1798, 0.4377, 0.4106]], "relaxed_in": "r²SCAN+rVV10", "starting_structure": "a measured one from the Crystallography Open Database"}, "values": {"magnetic_order": "antiferromagnetic", "kind_of_order_is_decided_in_this_method": true, "net_moment_μB_per_formula_unit": 0.0, "site_moments_μB": {"Co": [2.49, -2.49], "V": [0.03, -0.03], "O3": [0.06, -0.06]}, "list_of_orders": [{"order": "the ground state's order (spins opposed in all of the Co–Co pairs at 6.00 Å, all at 6.04 Å and none at 6.99 Å)", "energy_meV_per_magnetic_atom": -2.1}, {"order": "spins opposed in half of the Co–Co pairs at 6.00 Å, all at 6.04 Å and all at 6.99 Å", "energy_meV_per_magnetic_atom": -1.6}, {"order": "spins opposed in all of the Co–Co pairs at 6.00 Å, none at 6.04 Å and none at 6.99 Å", "energy_meV_per_magnetic_atom": -1.3}, {"order": "spins opposed in half of the Co–Co pairs at 6.00 Å, half at 6.04 Å and all at 6.99 Å", "energy_meV_per_magnetic_atom": -1.1}, {"order": "parallel spins", "energy_meV_per_magnetic_atom": 0}]}, "ground_state": {"method": "r²SCAN+rVV10", "program": "dft", "energy_above_hull_meV_per_atom": 150}, "notes_on_the_results": {"notes": ["By their coarse meshes of k-points, the list's energies can be several meV off.", "Learned potentials relaxed some other structures of this formula and put them higher, and DFT didn't calculate them, so one may still be lower.", "Spins are opposed in all of the Co–Co pairs at 6.00 Å and in all at 6.04 Å. The spins form alternating (110) layers, 3.8 Å apart.", "This is the lowest state found from nine collinear starts. The list's distances and energies, per Co, are from rougher runs with fewer k-points, on the structure relaxed from parallel spins. With the full k-points, and relaxed only where that promised a gain, this state lies 2.1 meV per Co below parallel spins. Relaxing this order promised next to no gain, so its structure is the one to which the parallel start relaxed. The list leaves out further states, from −1.1 up."]}}